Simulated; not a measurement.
{"title": "First ligand exchange, on 4H-SiC(0001), with one OH on each top Si atom: InMe₃ binds at O–H and loses Me as CH₄", "sort": "first ligand exchange", "process": "Steps of this sort occur in a precursor's half-cycle of atomic layer deposition. These molecules and this surface are one of many combinations that were calculated for comparison, and need not be a working process.", "equation": "O–H* + InMe₃ → O–InMe₂* + CH₄", "notation": "A star marks what is bound to the surface. Me is methyl.", "surface": "4H-SiC(0001), with one OH on each top Si atom", "molecules": ["InMe₃, trimethylindium (TMIn)", "CH₄, methane"], "series": [{"series": "on several surfaces: InMe₃ binds at X–H and loses Me as CH₄", "what_changes": "the surface", "here": "4H-SiC(0001), with one OH on each top Si atom"}, {"series": "on 4H-SiC(0001), with one OH on each top Si atom: MMe₃ binds at O–H and loses Me as CH₄", "what_changes": "the central atom M", "here": "In"}], "method": {"slab": "The slab was cut from the bulk crystal, with 4 bilayers and an H-capped back. The lowest bilayer and its H are held. The best arrangements from annealing with the learned potential PET-MAD-S were at most 0.01 eV lower in DFT. The cell has r²SCAN+rVV10's own lattice constants. The full, ordered layer is an idealised ending. It ends on a hexagonally stacked bilayer, which is one of this polytype's two sorts of terrace. For this record DFT relaxed all but the 36 held atoms of the slab's 132 (Si₄₈C₄₈H₂₄O₁₂), in a periodic cell of 10.65 by 10.65 Å at 120° (0.98 nm²) that is 27.5 Å high. Any DFT that went into making the slab beforehand, as for its lattice constants, was done in our DFT code, another plane-wave PAW code.", "dft": "Plane-wave PAW DFT in VASP 6.6.1, with a cutoff of 500 eV, the Γ point alone, Gaussian smearing of 0.01 eV and a dipole correction. Each gas is one molecule in a box, at the same cutoff. The PAW datasets are VASP's C_GW_new, H_GW, In_d, O_GW_new and Si, whose projectors are applied in real space on slabs. Structures were converged on r²SCAN+rVV10's own forces, to 0.03 eV/Å unless a doubt says otherwise, by our optimiser, in which a learned potential only chooses the next point. Each energy is then a single point from a fresh start, with its total moment held at a whole number. Where a closed shell on a slab had orbitals that polarise easily, or a narrow gap, a start with opposed moments was tried too, and a triplet if that won, if the gap was narrow or, in r²SCAN+rVV10, if one atom had filled and empty levels close together. A molecule with a small gap was tried at other total moments. Other methods began from r²SCAN+rVV10's moments, and on a slab kept an open shell's total. The lowest state is given, and that search can miss a lower one. The values in HSE06-D3(BJ), rev-vdW-DF2 and RPBE are such single points on r²SCAN+rVV10's structures, and not those methods' own minima or saddles. RPBE has no dispersion term, so can put a state that dispersion binds, as it does a large adsorbed molecule, far too high. Short launches in RPBE start each run, seed its spins, and print the charges of r²SCAN+rVV10's orbitals, which they then hold still. Their energies and forces, of which VASP can warn, aren't used.", "search": "Paths were searched with the potential PET-MAD (PET-MAD-S 1.6, learned from r²SCAN without spin), with D3(BJ) added. From 12 choices of reacting atoms it relaxed 206 poses with the bonds half made, tried to climb from 32 of them to saddles, and drove the bonds from 20 other starts, and found 52 paths, repeats included. The choices were of these sorts: at an OH bonded to one Si, with that group's own hydrogen; at an OH bonded to one Si, with the proton of a neighbour, an OH bonded to one Si; at an OH bonded to one Si, with that group's own hydrogen, from a start that also touches an OH bonded to one Si. A second learned potential made 174 further searches for saddles and relaxed 200 poses of the adsorbed gas. 8 of the lowest paths were then tried in DFT. The record gives one that runs downhill from the gas if there is one, and otherwise the lowest, preferring those without side reactions. Each saddle has a negative curvature in DFT, and was followed down on both sides. A lower path, or another reaction altogether, may exist. Any barrier between the gas and the path's start wasn't searched for in DFT.", "clusters": "A value “on a cluster” is the slab's in HSE06-D3(BJ), plus the named method's less HSE06-D3(BJ)'s on C4H17InO2Si2, which is cut from each structure around the reacting atoms, with H on its 6 cut bonds. A gas is its own cluster. Those runs are PySCF's, all-electron and scalar-relativistic (X2C), with density fitting and no counterpoise correction. The functionals are in x2c-TZVPPall with added diffuse functions, and the VV10 and rVV10 terms are evaluated on densities that were converged without them. CCSD(T) is on restricted Hartree–Fock orbitals in x2c-TZVPPall, with a frozen core, and without the empty natural orbitals that MP2 and HSE06 hardly fill. MP2 adds those orbitals and the step to x2c-QZVPPall with diffuse functions, without extrapolating. Whatever the cluster leaves out, such as most of a molecule's binding by dispersion, stays the hybrid's. As a test of the cut, the change from r²SCAN+rVV10 to HSE06-D3(BJ) in the barrier differs by 0.07 eV between cluster and slab, or 14% of that value. In six other cases, ωB97M-V's values on a cluster lay a mean 0.07 eV (6%) from its values on the whole slab in our DFT code, mostly binding more, and 0.19 eV (25%) for one adsorption.", "zero_point_terms": "They are harmonic, from the vibrations of 16 atoms at and around the reacting bonds, with all the others held. Each is for r²SCAN+rVV10's own states, and needn't suit a method whose value is between others. DFT's are from central differences of 0.03 Å, which soften the turning of an X–H, so that a free H₂'s or HF's reads up to about 200i cm⁻¹. "}, "known_errors": ["This sort of step missed our check against measurements. Against 4 measured apparent activation energies, of silanes with silica's OH and of water with Al–CH₃, with zero-point terms added, r²SCAN+rVV10 was off by 0.27 eV on average (31% of their mean size), and too low in 2. On the same structures the error was 0.26 eV (30%) in HSE06-D3(BJ), 0.28 eV (33%) in rev-vdW-DF2, 0.48 eV (56%) in RPBE. Of 5 differences over 0.3 eV between those cases, r²SCAN+rVV10 had the right sign in 3, and was off by 0.45 eV (55%) on average. One reference was measured in supercritical CO₂, and one is our slope through two measured rates. No barrier of a metal precursor, or on a nitride, was checked. As a rough test of energies, one molecule's ligand exchanges in r²SCAN+rVV10 released this share of a whole cycle's measured heat, which includes the film's condensation: 72% for Al₂O₃. These checks, and any counts of repeated searches, are from calculations in our DFT code, another code. On our DFT code's structures for 81 cases, VASP's barriers and energies differed from that code's by a mean 0.016 eV in r²SCAN+rVV10 (1.4% of their mean size), by 0.009 eV or less in HSE06-D3(BJ) and RPBE (under 1%), and by 0.031 eV in rev-vdW-DF2 (3%). In the 38 quickest of 64 cases that were repeated whole, r²SCAN+rVV10's values differed by a median 0.013 eV (1%). But three of those searches ended with another path or site, and had values up to fourfold, or 1.5 eV, apart.", "In 97 random steps of this kind, searched with one potential, a second search with twice the tries found a path more than 0.1 eV lower, or one with no barrier, in 16, where barriers averaged 0.9 eV. Three slower ones hadn't ended, and neither search can find a mechanism that wasn't among its routes.", "In our DFT code, a finer k-mesh moved barriers and reaction energies by under 0.01 eV on average (under 1%), and by 0.17 eV at most.", "Energies are electronic ones, extrapolated to no smearing, with no zero-point, thermal or entropy terms and no spin–orbit coupling. They hold for this slab and coverage, and the slab's size wasn't varied for this case."], "reacting_bonds": {"site_and_mechanism": "at an OH bonded to one Si, with that group's own hydrogen", "bonds_to_form": ["H114–C134", "In133–O113"], "bonds_to_break": ["O113–H114", "In133–C134"]}, "outcome": "One saddle was found on the path.", "values": [{"quantity": "barrier", "definition": "The energy of the saddle less that of the adsorbed complex. The path itself starts 0.15 eV above the latter, and no barrier between those two was calculated.", "eV": {"r²SCAN+rVV10": 0.54, "CCSD(T) on a cluster": 0.7, "HSE06-D3(BJ)": 0.63, "rev-vdW-DF2": 0.56, "RPBE": 0.81, "ωB97M-V on a cluster": 0.66}, "agreement": "The slab's 3 methods with dispersion span 0.09 eV, or 17% of r²SCAN+rVV10's value.", "zero_point_term_to_add_eV": {"r²SCAN+rVV10": -0.12}}, {"quantity": "saddle's energy from the gas", "definition": "The energy of the saddle less that of the reactants apart. It's negative where the saddle lies below the gas's level.", "eV": {"r²SCAN+rVV10": -0.17, "CCSD(T) on a cluster": -0.01, "HSE06-D3(BJ)": -0.08, "rev-vdW-DF2": 0.01, "RPBE": 1.16, "ωB97M-V on a cluster": -0.04}, "agreement": "The slab's 3 methods with dispersion lie on both sides of zero, and span 0.18 eV, or 106% of r²SCAN+rVV10's value. RPBE, without dispersion, has the opposite sign to r²SCAN+rVV10.", "zero_point_term_to_add_eV": {"r²SCAN+rVV10": -0.05}}, {"quantity": "reverse barrier", "definition": "The energy of the saddle less that of the path's end.", "eV": {"r²SCAN+rVV10": 1.76, "CCSD(T) on a cluster": 1.98, "HSE06-D3(BJ)": 1.78, "rev-vdW-DF2": 1.72, "RPBE": 1.87, "ωB97M-V on a cluster": 1.91}, "agreement": "The slab's 3 methods with dispersion span 0.06 eV, or 3% of r²SCAN+rVV10's value.", "zero_point_term_to_add_eV": {"r²SCAN+rVV10": -0.11}}, {"quantity": "largest rise", "definition": "Each method's own largest rise from one state to a later one, between the reactants and the products, among the states that it calculated. In r²SCAN+rVV10 it's from the adsorbed complex to the saddle.", "eV": {"r²SCAN+rVV10": 0.54, "CCSD(T) on a cluster": 0.7, "HSE06-D3(BJ)": 0.63, "rev-vdW-DF2": 0.56, "RPBE": 1.16, "ωB97M-V on a cluster": 0.66}, "agreement": "The slab's 3 methods with dispersion span 0.09 eV, or 17% of r²SCAN+rVV10's value.", "zero_point_term_to_add_eV": {"r²SCAN+rVV10": -0.12}}, {"quantity": "adsorption energy", "definition": "The energy of the adsorbed complex less that of the reactants apart. It's negative where the gas binds, before it reacts. Only places near the reacting sites were searched.", "eV": {"r²SCAN+rVV10": -0.7, "CCSD(T) on a cluster": -0.71, "HSE06-D3(BJ)": -0.72, "rev-vdW-DF2": -0.55, "RPBE": 0.35, "ωB97M-V on a cluster": -0.7}, "agreement": "The slab's 3 methods with dispersion agree on the sign, and span 0.17 eV, or 24% of r²SCAN+rVV10's value. RPBE, without dispersion, has the opposite sign to r²SCAN+rVV10.", "zero_point_term_to_add_eV": {"r²SCAN+rVV10": 0.06}}, {"quantity": "reaction energy", "definition": "The energy of the products apart less that of the reactants apart. It's negative where the step releases energy. The surface after was relaxed from this path's end, and may not be in its lowest form.", "eV": {"r²SCAN+rVV10": -1.72, "CCSD(T) on a cluster": -1.8, "HSE06-D3(BJ)": -1.68, "rev-vdW-DF2": -1.55, "RPBE": -0.82, "ωB97M-V on a cluster": -1.76}, "agreement": "The slab's 3 methods with dispersion agree on the sign, and span 0.17 eV, or 10% of r²SCAN+rVV10's value. RPBE, without dispersion, has the same sign as r²SCAN+rVV10.", "zero_point_term_to_add_eV": {"r²SCAN+rVV10": 0.04}}, {"quantity": "reaction energy before anything leaves", "definition": "The energy of the path's end less that of the reactants apart.", "eV": {"r²SCAN+rVV10": -1.92, "CCSD(T) on a cluster": -1.99, "HSE06-D3(BJ)": -1.87, "rev-vdW-DF2": -1.72, "RPBE": -0.71, "ωB97M-V on a cluster": -1.95}, "agreement": "The slab's 3 methods with dispersion agree on the sign, and span 0.20 eV, or 10% of r²SCAN+rVV10's value. RPBE, without dispersion, has the same sign as r²SCAN+rVV10.", "zero_point_term_to_add_eV": {"r²SCAN+rVV10": 0.06}}, {"quantity": "desorption energy of what leaves", "definition": "The energy of the products apart less that of the path's end. It includes the surface's relaxation afterwards, and no barrier to it was searched for.", "eV": {"r²SCAN+rVV10": 0.21, "CCSD(T) on a cluster": 0.19, "HSE06-D3(BJ)": 0.18, "rev-vdW-DF2": 0.17, "RPBE": -0.12, "ωB97M-V on a cluster": 0.19}, "agreement": "The slab's 3 methods with dispersion agree on the sign, and span 0.04 eV, or 19% of r²SCAN+rVV10's value. RPBE, without dispersion, has the opposite sign to r²SCAN+rVV10.", "zero_point_term_to_add_eV": {"r²SCAN+rVV10": -0.02}}], "rate_constants": {"about": "log₁₀ of rates in s⁻¹ over one saddle at one site, by harmonic transition-state theory. Each takes its method's energies, and r²SCAN+rVV10's quantum vibrations of the atoms that the zero-point terms cover, with those under 50 cm⁻¹ raised to that. The spread is that of the methods with dispersion. It isn't the whole error, since tunnelling, other paths, anharmonic motion and the other atoms' entropy are left out. None is given where a barrier is too low for the theory, or from a molecule that the method binds by under 3kT. They haven't been checked against measurements, and aren't rates of growth or etching.", "tables": [{"of": "From the gas over the saddle. It's for a free site and an ideal gas at 1 Torr, and holds while adsorbed molecules mostly desorb again. None is given where they would mostly fill the site.", "rates": [{"celsius": 100, "log10_per_second": {"r²SCAN+rVV10": 2.1, "CCSD(T) on a cluster": 0.0, "HSE06-D3(BJ)": 1.0, "rev-vdW-DF2": -0.2, "RPBE": -15.8, "ωB97M-V on a cluster": 0.4}, "spread_in_decades": 2.3}, {"celsius": 200, "log10_per_second": {"r²SCAN+rVV10": 1.6, "CCSD(T) on a cluster": -0.1, "HSE06-D3(BJ)": 0.7, "rev-vdW-DF2": -0.3, "RPBE": -12.6, "ωB97M-V on a cluster": 0.2}, "spread_in_decades": 1.9}, {"celsius": 300, "log10_per_second": {"r²SCAN+rVV10": 1.2, "CCSD(T) on a cluster": -0.2, "HSE06-D3(BJ)": 0.5, "rev-vdW-DF2": -0.3, "RPBE": -10.5, "ωB97M-V on a cluster": 0.1}, "spread_in_decades": 1.5}, {"celsius": 400, "log10_per_second": {"r²SCAN+rVV10": 1.0, "CCSD(T) on a cluster": -0.2, "HSE06-D3(BJ)": 0.4, "rev-vdW-DF2": -0.3, "RPBE": -9.0, "ωB97M-V on a cluster": 0.0}, "spread_in_decades": 1.3}]}, {"of": "From the adsorbed complex over the saddle. The molecule can desorb instead, so this doesn't rank gases by how readily they react.", "rates": [{"celsius": 100, "log10_per_second": {"r²SCAN+rVV10": 6.7, "CCSD(T) on a cluster": 4.5, "HSE06-D3(BJ)": 5.3, "rev-vdW-DF2": 6.4, "RPBE": null, "ωB97M-V on a cluster": 5.0}, "spread_in_decades": 2.2}, {"celsius": 200, "log10_per_second": {"r²SCAN+rVV10": 7.9, "CCSD(T) on a cluster": 6.1, "HSE06-D3(BJ)": 6.8, "rev-vdW-DF2": 7.7, "RPBE": null, "ωB97M-V on a cluster": 6.5}, "spread_in_decades": 1.8}, {"celsius": 300, "log10_per_second": {"r²SCAN+rVV10": 8.7, "CCSD(T) on a cluster": 7.2, "HSE06-D3(BJ)": 7.8, "rev-vdW-DF2": 8.5, "RPBE": null, "ωB97M-V on a cluster": 7.6}, "spread_in_decades": 1.5}, {"celsius": 400, "log10_per_second": {"r²SCAN+rVV10": 9.2, "CCSD(T) on a cluster": 8.0, "HSE06-D3(BJ)": 8.5, "rev-vdW-DF2": 9.1, "RPBE": null, "ωB97M-V on a cluster": 8.3}, "spread_in_decades": 1.2}]}, {"of": "Backwards from the path's end over the saddle. The molecule can desorb instead, so this doesn't rank gases by how readily they react.", "rates": [{"celsius": 100, "log10_per_second": {"r²SCAN+rVV10": -11.2, "CCSD(T) on a cluster": -14.3, "HSE06-D3(BJ)": -11.6, "rev-vdW-DF2": -10.8, "RPBE": null, "ωB97M-V on a cluster": -13.3}, "spread_in_decades": 3.5}, {"celsius": 200, "log10_per_second": {"r²SCAN+rVV10": -6.6, "CCSD(T) on a cluster": -9.0, "HSE06-D3(BJ)": -6.9, "rev-vdW-DF2": -6.3, "RPBE": null, "ωB97M-V on a cluster": -8.2}, "spread_in_decades": 2.7}, {"celsius": 300, "log10_per_second": {"r²SCAN+rVV10": -3.6, "CCSD(T) on a cluster": -5.6, "HSE06-D3(BJ)": -3.9, "rev-vdW-DF2": null, "RPBE": null, "ωB97M-V on a cluster": -5.0}}, {"celsius": 400, "log10_per_second": {"r²SCAN+rVV10": -1.5, "CCSD(T) on a cluster": null, "HSE06-D3(BJ)": null, "rev-vdW-DF2": null, "RPBE": null, "ωB97M-V on a cluster": null}}]}]}, "notes": ["A separate search over sites and conformers found no product of this equation alone that lies more than 0.05 eV below this path's.", "HSE06-D3(BJ)'s exact exchange is on VASP's coarser grid (PRECFOCK = Fast). "], "states": {"about": "All of these are r²SCAN+rVV10's, unless a key names another method. An atom's number is its place in the cell, and a bonded neighbour is any atom within about 1.3 times the sum of the covalent radii, which at a saddle can be a mere contact. Energies count from the surface before the step, with any arriving gas far away. An imaginary wavenumber is from DFT's curvature along a direction that the optimiser's model gave, so its size is roughly a lower limit. Stiff vibrations are the harmonic ones above 1300 cm⁻¹, of the atoms around the reacting bonds alone. A slab's gap and edges are those of the whole thin slab at its k-points, surface states and underside included, so they aren't the material's own. Where a molecule has no bound empty level, its LUMO is a state of its box. The dipole is the whole cell's, and is positive where its positive end is on top. Bader's charges are from VASP's smooth valence density, in basins that critic2 found, and in tests lay up to 0.23 e from those of our DFT code (about 6% of Si's, and 10% of H's). ", "in_order": [{"state": "the surface before the step", "is": "a minimum", "lengths_Å": {"O113–H114": 0.97}, "stiff_vibrations_per_cm": [3649], "bonded_neighbours_Å": {"O113": "H114 0.97, Si87 1.65", "H114": "O113 0.97"}, "bader_charges_e": {"O113": -1.47, "H114": 0.67}, "gap_eV": {"r²SCAN+rVV10": 2.78, "HSE06-D3(BJ)": 3.38}, "band_edges_from_the_vacuum_eV": {"r²SCAN+rVV10": {"highest_filled": -5.79, "lowest_empty": -3.01}, "HSE06-D3(BJ)": {"highest_filled": -6.3, "lowest_empty": -2.92}}, "dipole_e_Å": -0.86}, {"state": "the arriving gas", "is": "a molecule of InC₃H₉", "lengths_Å": {"In133–C134": 2.17}, "bonded_neighbours_Å": {"In133": "C134 2.17, C138 2.17, C142 2.17", "C134": "H137 1.09, H136 1.09, H135 1.09, In133 2.17"}, "bader_charges_e": {"In133": 1.19, "C134": -0.32}, "homo_lumo_gap_eV": {"r²SCAN+rVV10": 4.72, "HSE06-D3(BJ)": 5.37}}, {"state": "the adsorbed complex", "is": "a minimum off the path, the lowest that was found with the gas whole, which may lie at another site", "energy_eV": -0.7, "lengths_Å": {"In133–C134": 2.18, "In133–O111": 2.62, "In133–H112": 2.74}, "bonded_neighbours_Å": {"O111": "H112 0.98, Si86 1.67", "H112": "O111 0.98", "In133": "C142 2.18, C134 2.18, C138 2.19", "C134": "H137 1.09, H135 1.09, H136 1.09, In133 2.18"}, "bader_charges_e": {"O111": -1.49, "H112": 0.68, "In133": 1.25, "C134": -0.35, "sum over the atoms from the gas": 0.01}, "gap_eV": {"r²SCAN+rVV10": 2.66, "HSE06-D3(BJ)": 3.28}, "dipole_e_Å": -1.01}, {"state": "the path's start", "is": "a minimum", "energy_eV": -0.55, "lengths_Å": {"H114–C134": 2.43, "In133–O113": 2.68, "O113–H114": 0.97, "In133–C134": 2.19}}, {"state": "the saddle", "is": "a saddle", "energy_eV": -0.17, "lengths_Å": {"H114–C134": 1.53, "In133–O113": 2.48, "O113–H114": 1.13, "In133–C134": 2.41}, "angles_deg": {"O113–H114–C134": 167, "In133–C134–H114": 63, "H114–O113–In133": 62, "C134–In133–O113": 66}, "imaginary_wavenumber_per_cm": 786, "bonded_neighbours_Å": {"O113": "H114 1.13, Si87 1.63, In133 2.48", "H114": "O113 1.13, In133 2.18", "In133": "C142 2.16, C138 2.16, C134 2.41, H114 2.18, O113 2.48, O131 2.54", "C134": "H137 1.09, H136 1.10, H135 1.10, In133 2.41"}, "bader_charges_e": {"O113": -1.5, "H114": 0.55, "In133": 1.4, "C134": -0.44}, "gap_eV": {"r²SCAN+rVV10": 2.77, "HSE06-D3(BJ)": 3.38}, "dipole_e_Å": -0.93, "other_bonds_since_the_reactants": "O131–In133 formed"}, {"state": "the path's end", "is": "a minimum", "energy_eV": -1.92, "lengths_Å": {"H114–C134": 1.09, "In133–O113": 2.11, "O113–H114": 2.97, "In133–C134": 3.46}, "bonded_neighbours_Å": {"O113": "Si87 1.61, In133 2.11", "H114": "C134 1.09", "In133": "O113 2.11, O131 2.38, C138 2.16, C142 2.16", "C134": "H136 1.09, H135 1.09, H137 1.09, H114 1.09"}, "bader_charges_e": {"O113": -1.5, "H114": 0.01, "In133": 1.47, "C134": 0.03}, "gap_eV": {"r²SCAN+rVV10": 2.77, "HSE06-D3(BJ)": 3.38}, "dipole_e_Å": -0.84, "other_bonds_since_the_reactants": "O131–In133 formed"}, {"state": "the surface after the step", "is": "a minimum", "lengths_Å": {"In133–O113": 2.11}, "bonded_neighbours_Å": {"O113": "Si87 1.61, In133 2.11", "In133": "O113 2.11, O131 2.37, C138 2.16, C142 2.16"}, "bader_charges_e": {"O113": -1.51, "In133": 1.47}, "gap_eV": {"r²SCAN+rVV10": 2.77, "HSE06-D3(BJ)": 3.37}, "band_edges_from_the_vacuum_eV": {"r²SCAN+rVV10": {"highest_filled": -5.82, "lowest_empty": -3.05}, "HSE06-D3(BJ)": {"highest_filled": -6.33, "lowest_empty": -2.96}}, "dipole_e_Å": -0.88, "other_bonds_since_the_reactants": "O131–In133 formed"}, {"state": "the leaving gas", "is": "a molecule of CH₄", "lengths_Å": {"H114–C134": 1.09}, "bonded_neighbours_Å": {"H114": "C134 1.09", "C134": "H135 1.09, H136 1.09, H114 1.09, H137 1.09"}, "bader_charges_e": {"H114": 0.0, "C134": 0.0}, "homo_lumo_gap_eV": {"r²SCAN+rVV10": 9.68, "HSE06-D3(BJ)": 10.15}}]}, "structures": {"about": "Positions in Å of the reacting groups and the atoms that hold them, with the vacuum along +z. The slab is periodic in its plane, so two bonded atoms may be printed a cell apart. The minima and saddles are r²SCAN+rVV10's.", "the path's start": "Si87 -5.32 9.23 15.27; O113 -5.27 9.29 16.93; H114 -4.64 8.67 17.32; O131 -7.92 10.73 16.92; In133 -6.42 9.54 19.33; C134 -4.68 8.25 19.72; H135 -4.55 8.21 20.80; H136 -3.75 8.63 19.29; H137 -4.83 7.22 19.37; C138 -8.38 8.66 19.70; H139 -8.31 7.57 19.70; H140 -9.14 8.95 18.97; H141 -8.72 8.97 20.69; C142 -6.17 11.67 19.71; H143 -6.40 11.84 20.77; H144 -5.15 12.03 19.54; H145 -6.87 12.29 19.14", "the saddle": "Si87 -5.32 9.24 15.31; O113 -5.30 9.39 16.93; H114 -5.06 8.83 17.89; O131 -8.02 10.68 16.94; In133 -6.70 9.83 18.93; C134 -4.84 8.36 19.33; H135 -4.98 8.68 20.37; H136 -3.76 8.49 19.16; H137 -5.06 7.28 19.31; C138 -8.38 8.67 19.63; H139 -8.11 7.61 19.66; H140 -9.26 8.80 19.00; H141 -8.64 8.99 20.64; C142 -6.07 11.76 19.69; H143 -6.19 11.74 20.77; H144 -5.03 11.97 19.46; H145 -6.70 12.57 19.30", "the path's end": "Si87 -5.30 9.24 15.34; O113 -5.19 9.30 16.95; H114 -3.57 8.76 19.38; O131 -7.99 10.66 16.95; In133 -6.41 9.89 18.56; C134 -3.94 7.98 20.03; H135 -4.68 8.39 20.72; H136 -3.11 7.56 20.61; H137 -4.40 7.18 19.44; C138 -7.63 8.45 19.62; H139 -7.28 7.43 19.45; H140 -8.67 8.52 19.30; H141 -7.58 8.67 20.69; C142 -5.49 11.53 19.63; H143 -5.49 11.28 20.70; H144 -4.47 11.69 19.29; H145 -6.05 12.46 19.51"}, "run_times": ["search for the step's paths with the learned potential PET-MAD and D3(BJ) (145 atoms): 5,088 s on 16 vCPUs (AMD EPYC).", "first guesses at the step's saddles with the learned potential PET-MAD and D3(BJ) (145 atoms): 523 s on 16 vCPUs (AMD EPYC).", "searches for saddles and their ends with a learned potential, and not DFT, 3 runs (145 atoms): 45 to 245 s each on one shared H100.", "relaxations with a learned potential, and not DFT, 2 runs (140 to 145 atoms): 24 to 51 s each on one shared H100.", "checks of the proposed structures with the learned potential PET-MAD and D3(BJ), 2 runs (145 atoms): 48 to 263 s each on 8 vCPUs (AMD EPYC, Intel Xeon).", "search for the lowest product with the learned potential PET-MAD and D3(BJ) (145 atoms): 814 s on 16 vCPUs (AMD EPYC).", "single points of a molecule or a capped cluster in HSE06-D3(BJ), ωB97M-V, r²SCAN+rVV10, in a triple-zeta basis, in PySCF, 7 runs (5 to 26 atoms): 11 to 275 s each on 8 vCPUs (AMD EPYC, Intel Xeon).", "CCSD(T) of a molecule or a capped cluster in a triple-zeta basis, with MP2 in a quadruple-zeta one, in PySCF, 3 runs (5 to 13 atoms): 8 to 84 s each on 8 vCPUs (AMD EPYC, Intel Xeon).", "CCSD(T) of a molecule or a capped cluster in a triple-zeta basis, with MP2 in a quadruple-zeta one, in PySCF, 4 runs (21 to 26 atoms): 971 to 2,405 s each on 16 vCPUs (AMD EPYC)."]}